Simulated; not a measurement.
{"formula": "V2CrMn", "space_group": "P4/mmm", "property": "optical response and colour of a metal", "method": {"name": "r²SCAN", "program": "dft", "known_error": "In our tests on 21 metals, its reflectance near 633 nm missed the measured one by 4 percentage points in the median, but by 19 to 28 in copper, TiN and AuAl₂, and in an earlier test by 38 in VN."}, "notes": ["The spectrum is that of independent particles, without local fields or spin–orbit coupling. The free electrons' damping isn't calculated, but taken as 0.1 eV. The transitions between bands are smeared by 0.1 eV, and their lifetimes, which would smooth peaks and dips, are left out.", "A reflectance is a flat surface's at normal incidence, and the colour is that of its mirror reflection in daylight. They and ε are means over polarisations. The film is free-standing and has that mean ε, and the sunlight is AM1.5G. The sphere is far smaller than the wavelength, and a value for a range is a mean over photon energy. The dip is the lowest clear local minimum from 390 to 750 nm, and its place is only rough.", "These are the figures of the magnetic order that is given, and can change much with that order. The plasma energy and colour can be far off if the moments are false.", "The lowest plasmon is taken as the first energy at which ε₁ rises through zero with an ε₂ under 2, or under 5 if that zero is sharp. The strongest peak of energy loss can lie far higher. Over 8 eV ε₁ often grazes zero, so the plasmon can be many eV wide, and another zero could have counted. Its energy hasn't been tested against measurement.", "The remaining notes are on the crystal's structure and ground state.", "r²SCAN puts the magnetic metals Cr, Fe and Co too low in energy beside many of their compounds, so one that has been made can seem unstable, most of all where that element is among its competing phases.", "r²SCAN can give a metal moments that are too large, or that the real one lacks, and can choose the wrong order."], "values": {"unscreened_plasma_energy_of_free_electrons_eV": 5.08, "least_unscreened_plasma_energy_over_polarisations_eV": 5.03, "polarisation_of_plasmon_and_onset": "none, as they are those of the mean ε", "lowest_plasmon_eV": 10.24, "interband_onset_eV": null, "reflectance_percent": {"450 nm": 55, "550 nm": 51, "633 nm": 50, "650 nm": 50}, "permittivity_at_633_nm": {"ε1": 12, "ε2": 22}, "dip_in_reflectance": {"wavelength_nm": 730, "reflectance_percent": 48}, "interband_ε2": {"0.5 eV": 42, "0.75 eV": 36, "1 eV": 33, "1.25 eV": 19, "1.5 eV": 19, "2 eV": 22, "3 eV": 33, "5 eV": 11}, "colour_CIELAB": {"L*": 77, "a*": 1, "b*": -4, "C*": 4}, "sunlight_absorbed_by_an_opaque_piece_percent": 44, "daylight_through_a_10_nm_film_percent": 19, "width_of_hyperbolic_range_eV": 0.0, "absorption_of_a_small_sphere_in_water_um2_per_um3": {"400 to 700 nm": 7.5, "700 to 1350 nm": 5.6}, "mean_interband_ε2_from_800_to_2500_nm": 30}, "structure": {"cell": {"a": 2.942, "c": 5.872}, "sites": [["V", "2g", 0, 0, 0.2493], ["Cr", "1c", 0.5, 0.5, 0], ["Mn", "1d", 0.5, 0.5, 0.5]], "relaxed_in": "r²SCAN", "starting_structure": "a calculated one from the Open Quantum Materials Database"}, "ground_state": {"method": "r²SCAN", "program": "dft", "energy_above_hull_meV_per_atom": 6, "magnetic_order": "ferrimagnetic"}, "notes_on_the_results": {"notes": ["The free electrons' plasma energy is 5.08 eV (5.0 across c and 5.2 along c). The mean ε₁ first rises through zero at 1.28 eV, but with an ε₂ of 20 that is too damped to count as a plasmon. The lowest zero that is sharp, or has little loss, is the plasmon at 10.24 eV.", "Up to 8 eV, the mean ε₂ of the transitions between bands has local peaks of 33 at 3.1 eV and 4.5 at 7.4 eV. It is already over 1 at 0.3 eV, the lowest energy that is looked at, so no onset is given. A clear window, in which it stays under 1 just above the plasmon, is looked for only where the plasmon lies under 5 eV.", "The absorption of a small sphere of it in water has no strong, clear peak between 0.5 and 5 eV, but rises to 32 μm² per μm³ by 5 eV. The sphere's plasmon needs ε₁ near −3.5 and a small ε₂.", "From 1.18 eV to 1.35 eV, ε₁ is negative for one polarisation and positive for another, and that is the widest of several such stretches. But to count as hyperbolic it has to be larger in size than ε₂ in both, and no such range is 0.05 eV wide. Within that stretch it comes nearest at 1.25 eV, where ε is −4.1 + 21i across c and 4.1 + 20i along c.", "The remaining notes are on the crystal's structure and ground state.", "The crystal lies 6 meV per atom above another structure of this formula, one from the Materials Project in space group Fm-3m."]}, "run_times": {"this_property": ["r²SCAN single point with independent-particle optics (4 atoms, 4,096 k-points, 66 bands, k·p interpolation between the k-points, spin-polarised): 2.6 min on 4 vCPUs (AMD EPYC)."]}}